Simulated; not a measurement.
{"formula": "Li2SrCeCl8", "space_group": "P2/m", "property": "spin–orbit splittings at the band edges", "method": {"name": "r²SCAN with spin–orbit coupling", "program": "dft", "known_error": "In our tests on 11 semiconductors with no atom heavier than tellurium, r²SCAN's split-off energies were typically 5% under the measured ones (in Carrier and Wei, arXiv:cond-mat/0403409), while its gaps are usually too narrow, and its spin splittings have had only one test against measurement (Sakano et al., arXiv:1205.3005)."}, "notes": ["The bands, and so the gap, were made self-consistent with spin–orbit coupling, with no atom moved.", "The crystal has an inversion, which with time reversal keeps every level twofold, so no band's spins are split.", "Coordinates of k are in the reciprocal axes of the conventional cell.", "The remaining notes are on the crystal's structure and ground state.", "The gap of a halide in r²SCAN+rVV10 is typically 25 to 35% too narrow, by our tests."], "values": {"r²SCAN_gap_without_the_coupling_eV": 1.3, "r²SCAN_gap_with_the_coupling_eV": 1.2, "valence_top_at": "near k = (0.42, 0.5, −0.25)", "conduction_bottom_at": "zone-boundary point k = (0, 0.5, 0)", "valence_spin_splitting_meV": 0, "valence_spin_splitting_coefficient_α_eV_Å": 0, "conduction_spin_splitting_meV": 0, "conduction_spin_splitting_coefficient_α_eV_Å": 0}, "structure": {"cell": {"a": 6.056, "b": 8.57, "c": 6.131, "beta": 93.41}, "sites": [["Li", "2i", 0, 0.1969, 0], ["Sr", "1g", 0.5, 0, 0.5], ["Ce", "1h", 0.5, 0.5, 0.5], ["Cl", "2m", 0.2149, 0, 0.8428], ["Cl", "2n", 0.2413, 0.5, 0.8166], ["Cl", "4o", 0.2561, 0.2698, 0.3179]], "relaxed_in": "r²SCAN+rVV10", "starting_structure": "a calculated one from the Alexandria database"}, "ground_state": {"method": "r²SCAN+rVV10", "program": "dft", "energy_above_hull_meV_per_atom": 73, "magnetic_order": "none"}, "notes_on_the_results": {"notes": ["Without the coupling, the conduction edge at the zone-boundary point k = (0.5, 0.5, −0.5) has three levels within 124 meV. With it, the second pair of levels there lies 116 meV higher than the first, and the third 317 meV higher. The closest fit to one threefold level has a split-off energy of 241 meV, with the reverse of the coupling's sign in p orbitals. That doesn't count as a value, since they may be unrelated f levels of Ce.", "Without the coupling, the valence edge isn't a threefold level that lies clear of the other bands, so it gets no split-off energy."]}, "run_times": {"this_property": ["r²SCAN single point, 2 runs (12 atoms): 7 s (36 k-points) and 22 s (126 k-points) on 4 vCPUs.", "r²SCAN single point with band energies (12 atoms, 36 k-points, bands at 96 k-points): 18 s on 16 vCPUs (Intel Xeon).", "r²SCAN single point with band energies (12 atoms, 36 k-points, bands at 36 k-points): 13 s on 4 vCPUs (AMD EPYC).", "r²SCAN+SOC single point with band energies (12 atoms, 36 k-points, with a search for the band edges over many further k-points): 12 s on 16 vCPUs (Intel Xeon).", "Together these used 11 vCPU-minutes."]}}